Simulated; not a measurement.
{"film": "amorphous In–Ga–Zn oxide (In:Ga:Zn = 3:1:2)", "defect": "one added H", "method": "Plane-wave PAW DFT in VASP 6.6.1, with the potentials In_d, Ga_d_GW, Zn, O and H, at 450 eV, in a periodic amorphous cell of about 72 metal atoms, made self-consistent at the one k-point (¼, ¼, ¼). Each run begins with a rough one in PBEsol, which in a charged cell gives a BRMIX warning, as it starts from neutral atoms. Every run is a single point at a structure that r²SCAN relaxed in our DFT code, in a cell that a learned potential had quenched. A defect's structure is a minimum from a search about one site. It needn't be the lowest there, nor its charge the stable one. The cell has one defect for about 100 O, and a uniform background cancels any charge. Its O are matched to the perfect film's by the least movement, which also names any vacant site, and a distance from the defect is from the nearest of that site and its H. r²SCAN and LAK are meta-GGAs, and HSE06 is a screened hybrid. A quadrupole coupling, as NMR sees it, is C_Q = eQV_zz/h, where V_zz is the largest principal value in size of the electric field gradient at the nucleus, with the atoms at rest and no spin. η is that tensor's asymmetry, from 0 to 1, and near 1 the sign of C_Q means little. Q is 2.85783 for ²H, −25.58 for ¹⁷O, 772 for ¹¹⁵In, 107 for ⁷¹Ga and 122 for ⁶⁷Zn, in mb (Pyykkö, Mol. Phys. 116, 1328, 2018), the last good to 8%. The cores are frozen, so their polarisation is left out. The atoms described are any H, any hydroxyl's O, the nearest metal to any H on metal and, where electrons are trapped, the nearby metal or pair of metals whose spheres gain most s electrons in r²SCAN. Beside an H, those must also match the metals that hold the electrons in our DFT code. If that leaves no O or no metal, the most changed one is added, which is that within 4 Å whose 1s level the defect moves most, up or down. In, Ga and Zn count as bonded to O within 2.65, 2.35 and 2.5 Å, and to H within 2.45, 2.2 and 2.25, and H to O within 1.3.", "film's_making": "The film is modelled by 7 cubic, periodic and stoichiometric cells of 168 atoms, with no surface and no hydrogen of their own. A learned potential cooled each from a melt, at 10 K/ps from 1,900 to 700 K, at no pressure. 1 more of this film's cells was dropped for beginning to crystallise. r²SCAN relaxed the cells to zero pressure, though a cube keeps a shear stress of about 1 GPa, and aged them: it put a vacancy (neutral, and +2) or a proton at each O, or a hydride beside each metal atom, relaxed, undid that and relaxed again, and kept any form that was over 0.04 eV lower with no O–O or metal–metal bond. A wider search can still find lower ones. A sputtered or ALD film isn't made so, and its structure may differ.", "known_errors": "Against PySCF's r²SCAN with all electrons in 11 small molecules, the gradients at In, Ga and Zn were on average 10 to 12% too small with the usual potentials, and 2 to 4% with semicore ones, which free the next s and p shells. With either they were about 4% too small at O, and 3% too large at H. In four cells of amorphous InGaZnO₄, semicore potentials raised In's by 10%, Ga's by 9% and Zn's by 4%. No value here is corrected for that. In five defects' cells with the usual potentials, a cutoff of 600 eV or four k-points moved an element's in r²SCAN by under 1% on average. No larger cell was tried, and no second code has repeated a film.", "lab_check": "Against seven measured couplings of Zn, Ga and O in crystalline oxides and hydroxides, r²SCAN's median miss was 20%, which misses our bar of 15%, LAK's 20% and HSE06's 18%. r²SCAN's were 20 to 26% too small at three Ga, 43% at the one Zn, and up to 17% too large at three O. With semicore potentials, which we tried afterwards, its median miss was 18%. We found none at In or H, or in a film.", "series": "Quadrupole couplings: added H atoms in amorphous In–Ga–Zn oxide (In:Ga:Zn = 3:1:2)", "cell": {"name": "cell 1, site 120", "atoms_with_no_defect": "In36 Ga12 Zn24 O96", "side_Å": 12.97, "film's_density_g/cm³": 6.19}, "charge": "−1", "hydrogen_is": "H on metal", "atoms_within_4_Å_of_the_defect_or_described_below,_by_their_numbers_in_this_cell,_xyz_in_Å": "H 168: 0.00 0.00 0.00; Zn 51: -1.38 0.36 1.13; In 28: -1.08 -0.84 -1.32; O 139: -1.53 -1.73 0.67; O 120: -1.23 2.09 0.04; O 115: 0.62 -1.33 -2.36; In 34: 0.38 2.53 -1.20; O 124: -0.29 0.48 2.79; O 143: 2.22 1.57 -1.02; O 145: -0.42 1.15 -2.64; Zn 70: 1.15 -0.83 2.78; O 117: 2.72 -0.29 1.60; O 107: -2.92 0.16 -1.38; Ga 44: 2.91 1.30 0.68; O 103: 1.73 2.54 1.45; Ga 40: 0.64 2.09 2.86; Ga 37: 1.90 -2.49 -1.84; In 0: -0.38 -3.52 1.04; Zn 64: -3.06 1.94 -0.76; O 122: 0.89 -3.57 -0.70; O 167: 1.22 -2.76 2.30; O 141: -3.10 0.52 2.21", "about_this_form": ["This form came from a search for H on metal, which usually isn't the lowest at this charge: in r²SCAN a hydroxyl beside a metal–metal bond is often lower."], "nuclei": [{"nucleus": "²H of atom 168", "is": "an H on metal", "neighbours_(and_how_many_O_each_metal_has)": "Zn at 1.82 Å (4 O), In at 1.90 Å (5 O); nearest O at 2.40 and 2.43 Å", "C_Q_MHz": {"r²SCAN": -0.026, "LAK": -0.027, "HSE06": -0.028}, "η": {"r²SCAN": 0.81, "LAK": 0.84, "HSE06": 0.77}}, {"nucleus": "¹⁷O of atom 139", "is": "the most changed O within 4 Å", "neighbours_(and_how_many_O_each_metal_has)": "Zn at 1.88 Å (4 O), Zn at 2.14 Å (4 O), In at 2.16 Å (6 O), In at 2.23 Å (5 O)", "from_the_defect_Å": 2.4, "in_the_perfect_film": "Zn at 1.98 Å (4 O), Zn at 2.02 Å (4 O), In at 2.18 Å (5 O), In at 2.27 Å (6 O)", "moved_from_there_Å": 0.23, "in_the_perfect_film_in_r²SCAN": {"C_Q_MHz": 2.95, "η": 0.74}, "C_Q_MHz": {"r²SCAN": 2.52, "LAK": 2.39, "HSE06": 2.7}, "η": {"r²SCAN": 0.43, "LAK": 0.46, "HSE06": 0.45}}, {"nucleus": "⁶⁷Zn of atom 51", "is": "the nearest metal to an H on metal", "neighbours": "O at 1.99, 2.05, 2.05 and 2.14 Å; H at 1.82 Å; nearest metal In at 2.74 Å", "from_the_defect_Å": 1.82, "in_the_perfect_film": "O at 1.96, 1.98, 1.99 and 2.02 Å; nearest metal In at 2.94 Å", "moved_from_there_Å": 0.21, "in_the_perfect_film_in_r²SCAN": {"C_Q_MHz": -7.7, "η": 0.59}, "C_Q_MHz": {"r²SCAN": -9.7, "LAK": -10.3, "HSE06": -10.6}, "η": {"r²SCAN": 0.88, "LAK": 0.86, "HSE06": 0.84}}], "other_atoms_within_4_Å": {"columns": "the atom (and its neighbours), its distance from the defect in Å, C_Q in MHz in the perfect film in r²SCAN, the same here in r²SCAN, LAK and HSE06, and η here in r²SCAN", "rows": ["In 28 (5 O and 1 H, was 5 O) 1.90 -357 250 250 265 0.75", "O 120 (In2Zn2) 2.43 -3.13 -2.82 -2.71 -2.91 0.32", "O 115 (In2Ga) 2.78 4.83 4.71 4.34 4.95 0.67", "In 34 (5 O) 2.83 -130 -183 -183 -194 0.40", "O 124 (InGaZn2) 2.85 2.81 2.73 2.68 2.84 0.85", "O 143 (In2Ga) 2.91 5.39 5.36 4.95 5.63 0.46", "O 145 (In3Zn) 2.91 -2.54 -2.83 -2.66 -3.03 0.54", "Zn 70 (4 O) 3.12 -15.2 -15.5 -15.8 -16.1 0.64", "O 117 (InGaZn) 3.17 4.73 -4.78 -4.41 -5.05 0.99", "O 107 (InZn2) 3.24 4.22 4.08 3.80 4.22 0.86", "Ga 44 (4 O) 3.26 13.9 13.9 13.9 14.4 0.92", "O 103 (Ga2Zn) 3.40 5.35 5.27 4.94 5.44 0.16", "Ga 40 (4 O) 3.60 15.7 14.6 14.5 15.1 0.94", "Ga 37 (4 O) 3.64 20.3 25.6 25.4 26.4 0.49", "In 0 (6 O) 3.69 113 96 93 102 0.86", "Zn 64 (4 O) 3.70 -26.4 -26.4 -26.7 -27.6 0.39", "O 122 (In2Ga) 3.74 4.86 5.06 4.68 5.34 0.40", "O 167 (In3Zn) 3.80 -1.43 1.18 1.05 1.35 0.94", "O 141 (In2Zn) 3.85 3.75 4.12 3.79 4.35 0.55"]}, "run_times": ["r²SCAN ground state, with core levels and field gradients, in VASP, 2 runs (168 to 169 atoms): 458 to 529 s each on 16 vCPUs (AMD EPYC, Intel Xeon).", "LAK ground state, with core levels and field gradients, in VASP (169 atoms): 1,077 s on 16 vCPUs (AMD EPYC).", "HSE06 ground state, with core levels and field gradients, in VASP (169 atoms): 2,595 s on 16 vCPUs (Intel Xeon)."]}